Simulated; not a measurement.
{"formula": "Mg2Zn11", "space_group": "Pm-3", "property": "Bader charges", "method": {"name": "r²SCAN, with Bader's analysis of the density", "program": "our DFT code", "known_error": "In our tests on over 100 crystals, our DFT code's and VASP's mean charges of an element differed by 0.01 e in the median, and by about 0.3 e at most, in perchlorates, where our DFT code's match a calculation with all the electrons."}, "notes": ["Sites are numbered by element in the order of the structure's list, and are given only where an element's atoms differ by 0.05 e or more.", "A Bader charge is not an oxidation state: in a salt it's usually smaller, and in an alloy it also counts how the atoms share the space.", "Our own script averages the atoms' charges, and gives any maximum of the density on a bond between two like atoms of a non-metal or metalloid to those atoms.", "Electrons between the atoms, as in an electride, count as an atom's unless the density has a maximum there."], "caution": "The crystal's structure or ground state is in some doubt; see the notes after the results.", "structure": {"cell": {"a": 8.398}, "sites": [["Mg", "6f", 0.1986, 0, 0.5], ["Zn", "1a", 0, 0, 0], ["Zn", "6g", 0.3388, 0.5, 0], ["Zn", "6h", 0.2702, 0.5, 0.5], ["Zn", "8i", 0.2817, 0.2817, 0.2817], ["Zn", "12j", 0, 0.1578, 0.2635]], "relaxed_in": "r²SCAN", "starting_structure": "a measured one from the Crystallography Open Database"}, "values": {"mean_charges_e": {"Mg": 1.59, "Zn": -0.29}, "charges_of_unlike_sites_e": {"Zn1": -0.13, "Zn2": -0.31, "Zn3": -0.1, "Zn4": -0.16, "Zn5": -0.47}, "mean_basin_volumes_Å3": {"Mg": 6.5, "Zn": 16.8}}, "ground_state": {"method": "r²SCAN", "program": "our DFT code", "energy_above_hull_meV_per_atom": 0, "magnetic_order": "none"}, "notes_on_the_results": {"notes": ["The remaining notes are on the crystal's structure and ground state.", "Its volume ends 5% smaller than in the measured structure from which it began, which is beyond the usual error."]}, "run_times": {"this_property": ["Our DFT code, r²SCAN single point with Bader charges (39 atoms, 250 k-points): 62 s on 16 vCPUs (AMD EPYC)."]}}